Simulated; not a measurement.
{"material": "amorphous SiO₂/largely crystalline HfO₂ with an oxide layer of 75% Ge and 25% Pr", "family": "dipole layers between amorphous silica and largely crystalline hafnia", "design": {"dopant": "Ge", "codopant": "Pr", "share": 25}, "added_cations_1e14_per_cm2": {"Ge": 5.44, "Pr": 1.81}, "method": "Learned potentials made this structure. NEP89 quenched the two films, and PET-MAD relaxed them, and then, with every mass set to 25 u, melted the middle of the stack at 5000 K, held it at 3200 K for 4.5 ps, cooled it to 1400 K in 9 ps and then to 100 K, and relaxed it. r²SCAN in our DFT code at 500 eV (PAW, Γ point, dipole correction) then relaxed it for up to 12 steps, towards 0.12 eV/Å. Atoms tagged 0 stayed where the potentials put them, and those tagged 2 moved as one body. The undoped stacks' and crystalline oxides' values were calculated beforehand in our DFT code, with the same PAW files. A threshold shift is the vacuum step of a blank, which is the same stack with a layer of HfO₂, less this stack's. The learned potential is poor for open 4f shells, so it melted La in place of Pr, and only the DFT relaxation tells the two apart. There Pr is trivalent, with its 4f electrons held in the core, so their levels are left out of the gap.", "check_against_measurements": "This method missed its check: for six elements, differences between mean shifts were 0.32 V off, where 0.25 was allowed and predicting no change gives 0.44. That supports a large change's direction, and not its size. The other quantities are unchecked. No measured shift was compared for Ge. No measured shift was compared for Pr.", "limits": "There is no silicon channel, gate metal or fixed charge, and the layer was put at the interface by hand. The potentials have no explicit long-range electrostatics. PET-MAD's energies favour large dipoles more than r²SCAN's do, so it probably exaggerates differences between layers. The slab's free faces can set its gap. The melt's height is fixed by an assumed volume for each oxide, which the added thickness mostly repeats.", "note": "This is one small glass. Its step scatters from glass to glass by 0.6 to 1.2 V, depending on the layer, so only the mean of many is a prediction. A state's shares are as our DFT code divides it among the atoms, and another division would give other shares.", "caution": "Some of these results are doubtful; see the notes after them.", "zero_of_the_shifts": "The blank only adds HfO₂ to HfO₂, which should shift nothing, yet its vacuum step lies 0.26 ± 0.05 V from that of the stack with no layer, for an unknown cause. So the zero of these shifts is unsure by about that much, and those from the blank were mostly more negative than the measured ones. This layer's mean shift is negative from the blank and positive from the stack with no layer, so the calculation doesn't show which way it moves a threshold.", "threshold_shift_of_all_cells_V": {"mean": -0.194, "standard_error": 0.071, "cells": 126, "mean_from_the_stack_with_no_layer": 0.079}, "r2SCAN": {"vacuum_step_hafnia_less_silica_eV": -1.249, "slab_gap_eV": 3.794, "highest_filled_state_shares": {"Si": 0.0, "O": 0.95, "Hf": 0.05, "Pr": 0.0, "Ge": 0.0}, "lowest_empty_state_shares": {"Si": 0.03, "O": 0.57, "Hf": 0.17, "Pr": 0.03, "Ge": 0.2}, "threshold_shift_V": -0.259, "largest_force_left_eV_per_angstrom": 0.094, "dopants": {"Ge": {"effective_coordination_number": 4.09, "oxygen_bond_angstrom": 1.77, "share_of_its_oxygens_on_Si": 0.3, "share_of_its_oxygens_on_Hf": 0.55}, "Pr": {"effective_coordination_number": 5.3, "oxygen_bond_angstrom": 2.444, "share_of_its_oxygens_on_Si": 0.08, "share_of_its_oxygens_on_Hf": 0.69}}, "Si_O_Si_bridges": 43, "oxygens_on_one_Si": 10, "O_O_bonds": 0}, "structure_from_the_learned_potentials": {"cell_angstrom": [10.5, 10.5, 29.0], "elements": "Si O O O O O O Si O Si O O Si O Si Si O O O O O O O Si O Si Si Si O Si O O Si O Si O O O Si Si O O O O O O Si Si O O O O O O Si Si O O O O O Si Si O O O O Si O Si O Si O Hf Hf O Hf Hf Hf O O Hf Hf O O Hf Hf O Hf O O O O O O O Hf O Hf Hf O O O Hf O O O O O O Hf O O Hf O O O Hf O O O Hf O O O Hf O Hf O O O O O O O Hf Hf O Hf Hf O O O O Pr O Ge Ge O Pr O O O Ge O Ge O O O O O O O O Ge Ge O", "tags": "00010101010100010110011010101001110000010110100111100011001011001011111012222121222122121121212221111221221122111111122222211221112121211221211111111111111111111111111", "positions_angstrom": [[4.192, 7.309, 6.263], [10.113, 2.678, 6.939], [5.676, 0.878, 5.141], [4.643, 4.866, 11.99], [7.445, 2.252, 6.647], [3.553, 8.62, 12.376], [2.158, 2.069, 6.418], [4.769, 9.265, 11.605], [2.629, 6.923, 6.036], [1.356, 2.15, 12.49], [1.363, 6.406, 8.364], [2.358, 5.2, 10.549], [7.486, 5.762, 8.598], [6.693, 7.176, 8.485], [5.198, 10.013, 5.96], [8.503, 0.29, 9.755], [8.448, 8.192, 6.397], [7.713, 5.369, 10.142], [8.444, 7.038, 12.166], [10.499, 6.681, 5.996], [5.989, 3.708, 5.274], [3.929, 3.29, 9.965], [1.663, 7.576, 10.906], [3.377, 1.341, 7.214], [1.115, 9.639, 12.287], [1.363, 6.176, 6.736], [10.134, 10.266, 12.256], [5.959, 2.256, 6.024], [4.724, 0.407, 11.412], [1.162, 3.162, 7.1], [6.44, 9.789, 6.982], [8.91, 4.465, 12.248], [1.261, 6.273, 10.01], [9.734, 10.409, 10.692], [8.837, 1.728, 7.244], [5.156, 6.067, 5.904], [8.263, 9.516, 8.8], [6.666, 4.734, 7.644], [5.213, 7.354, 9.101], [9.936, 4.076, 13.42], [4.788, 8.552, 5.357], [6.777, 1.866, 12.806], [4.752, 5.899, 9.66], [4.737, 2.256, 7.124], [7.218, 0.593, 10.662], [1.644, 3.34, 8.655], [6.424, 5.077, 6.05], [6.277, 0.606, 11.924], [8.994, 9.583, 13.167], [0.212, 3.08, 16.464], [0.883, 3.661, 12.806], [8.926, 6.031, 7.914], [8.643, 1.626, 8.852], [3.774, 10.405, 6.63], [5.014, 5.479, 13.431], [8.842, 5.76, 11.265], [4.245, 7.67, 7.861], [7.83, 5.786, 5.549], [5.14, 8.472, 10.261], [1.404, 4.589, 6.413], [1.599, 7.667, 13.812], [1.941, 8.262, 12.365], [8.938, 6.659, 6.404], [8.978, 0.225, 6.632], [0.013, 1.276, 12.733], [2.813, 1.052, 8.711], [10.263, 5.882, 10.477], [2.582, 2.412, 9.62], [1.867, 1.987, 10.985], [3.927, 4.821, 10.532], [5.993, 6.741, 13.556], [8.029, 9.513, 7.19], [7.803, 4.693, 20.162], [9.424, 1.338, 23.432], [4.176, 9.171, 22.331], [0.678, 7.732, 23.855], [5.925, 1.336, 23.432], [0.372, 3.062, 18.642], [9.424, 6.587, 23.431], [1.868, 6.818, 19.03], [2.426, 8.054, 22.038], [7.674, 9.174, 22.334], [2.426, 6.584, 23.428], [4.347, 3.911, 20.051], [0.672, 5.291, 23.798], [0.675, 3.92, 22.329], [2.602, 5.182, 19.764], [7.67, 5.294, 23.804], [2.321, 10.458, 19.72], [0.51, 9.391, 20.191], [7.676, 2.486, 23.858], [0.875, 0.61, 15.386], [5.926, 2.806, 22.043], [4.374, 6.389, 19.601], [7.676, 7.735, 23.859], [4.174, 7.732, 23.857], [7.674, 3.924, 22.332], [3.975, 1.156, 19.344], [7.374, 8.299, 17.196], [7.475, 1.718, 17.658], [9.26, 1.71, 18.725], [2.425, 2.804, 22.037], [4.173, 2.483, 23.857], [7.6, 8.112, 13.634], [7.67, 0.044, 23.807], [9.413, 0.085, 21.847], [6.717, 1.587, 19.516], [7.59, 9.347, 20.294], [0.678, 2.482, 23.856], [2.421, 0.08, 21.846], [6.01, 5.113, 19.587], [3.363, 10.057, 15.462], [1.203, 1.458, 19.333], [5.828, 10.369, 19.526], [8.755, 0.876, 16.181], [10.219, 5.013, 17.973], [2.346, 9.381, 18.021], [0.676, 9.17, 22.33], [9.424, 8.058, 22.043], [5.92, 0.083, 21.847], [0.672, 0.041, 23.8], [4.175, 3.921, 22.33], [2.422, 5.33, 21.845], [8.446, 4.822, 16.229], [5.414, 0.95, 17.261], [5.925, 6.584, 23.431], [5.919, 5.333, 21.845], [4.12, 2.697, 18.089], [5.505, 8.772, 18.093], [3.455, 7.35, 16.513], [4.176, 0.041, 23.802], [6.722, 6.308, 17.853], [5.926, 8.057, 22.043], [4.059, 9.225, 20.194], [9.413, 5.334, 21.846], [6.558, 4.789, 16.401], [9.227, 10.16, 19.486], [9.425, 2.808, 22.043], [2.425, 1.335, 23.43], [3.688, 7.92, 18.494], [4.175, 5.29, 23.801], [9.172, 8.35, 18.296], [6.157, 3.634, 18.054], [0.682, 4.299, 20.241], [1.352, 8.415, 15.9], [8.214, 7.666, 15.468], [5.098, 10.455, 15.826], [3.164, 5.704, 15.912], [4.964, 1.224, 14.544], [9.674, 6.364, 19.69], [7.557, 10.224, 18.025], [10.204, 5.285, 14.449], [2.55, 1.782, 13.533], [2.581, 1.157, 15.158], [6.312, 9.276, 15.501], [6.151, 2.482, 14.31], [3.098, 2.177, 16.426], [5.853, 4.257, 14.251], [4.36, 4.722, 16.731], [2.361, 3.736, 18.366], [3.607, 5.629, 14.221], [6.205, 9.49, 12.538], [9.274, 2.832, 14.251], [6.881, 2.73, 15.858], [10.254, 4.883, 16.186], [9.986, 1.761, 15.448], [1.426, 5.787, 16.197]]}, "structure_after_r2SCAN": {"cell_angstrom": [10.5, 10.5, 29.0], "elements": "Si O O O O O O Si O Si O O Si O Si Si O O O O O O O Si O Si Si Si O Si O O Si O Si O O O Si Si O O O O O O Si Si O O O O O O Si Si O O O O O Si Si O O O O Si O Si O Si O Hf Hf O Hf Hf Hf O O Hf Hf O O Hf Hf O Hf O O O O O O O Hf O Hf Hf O O O Hf O O O O O O Hf O O Hf O O O Hf O O O Hf O O O Hf O Hf O O O O O O O Hf Hf O Hf Hf O O O O Pr O Ge Ge O Pr O O O Ge O Ge O O O O O O O O Ge Ge O", "tags": "00010101010100010110011010101001110000010110100111100011001011001011111012222121222122121121212221111221221122111111122222211221112121211221211111111111111111111111111", "positions_angstrom": [[4.192, 7.309, 6.263], [10.113, 2.678, 6.939], [5.676, 0.878, 5.141], [4.609, 4.871, 11.954], [7.445, 2.252, 6.647], [3.508, 8.618, 12.377], [2.158, 2.069, 6.418], [4.71, 9.262, 11.59], [2.629, 6.923, 6.036], [1.294, 2.097, 12.453], [1.363, 6.406, 8.364], [2.322, 5.182, 10.537], [7.486, 5.762, 8.598], [6.693, 7.176, 8.485], [5.198, 10.013, 5.96], [8.466, 0.293, 9.749], [8.448, 8.192, 6.397], [7.69, 5.368, 10.129], [8.358, 7.003, 12.169], [10.499, 6.681, 5.996], [5.989, 3.708, 5.274], [3.904, 3.278, 9.97], [1.677, 7.583, 10.856], [3.377, 1.341, 7.214], [1.052, 9.59, 12.267], [1.363, 6.176, 6.736], [10.075, 10.213, 12.257], [5.959, 2.256, 6.024], [4.655, 0.392, 11.353], [1.162, 3.162, 7.1], [6.44, 9.789, 6.982], [8.856, 4.415, 12.166], [1.24, 6.272, 10.002], [9.67, 10.396, 10.707], [8.837, 1.728, 7.244], [5.156, 6.067, 5.904], [8.263, 9.516, 8.8], [6.666, 4.734, 7.644], [5.213, 7.354, 9.101], [9.84, 3.994, 13.352], [4.788, 8.552, 5.357], [6.692, 1.874, 12.716], [4.726, 5.892, 9.631], [4.737, 2.256, 7.124], [7.141, 0.574, 10.596], [1.644, 3.34, 8.655], [6.424, 5.077, 6.05], [6.204, 0.598, 11.859], [8.938, 9.545, 13.178], [0.054, 2.976, 16.364], [0.802, 3.597, 12.768], [8.926, 6.031, 7.914], [8.643, 1.626, 8.852], [3.774, 10.405, 6.63], [4.932, 5.438, 13.417], [8.806, 5.753, 11.256], [4.245, 7.67, 7.861], [7.83, 5.786, 5.549], [5.11, 8.458, 10.262], [1.404, 4.589, 6.413], [1.536, 7.578, 13.744], [1.902, 8.228, 12.341], [8.938, 6.659, 6.404], [8.978, 0.225, 6.632], [-0.034, 1.217, 12.732], [2.813, 1.052, 8.711], [10.236, 5.92, 10.489], [2.565, 2.4, 9.619], [1.816, 1.946, 10.954], [3.895, 4.822, 10.507], [5.917, 6.69, 13.61], [8.029, 9.513, 7.19], [7.632, 4.629, 20.05], [9.236, 1.196, 23.337], [3.989, 9.029, 22.236], [0.49, 7.59, 23.761], [5.738, 1.194, 23.338], [0.216, 2.946, 18.536], [9.236, 6.445, 23.336], [1.694, 6.704, 18.96], [2.238, 7.912, 21.944], [7.486, 9.032, 22.24], [2.238, 6.442, 23.333], [4.176, 3.788, 19.952], [0.484, 5.149, 23.703], [0.488, 3.778, 22.235], [2.426, 5.061, 19.668], [7.482, 5.152, 23.71], [2.142, 10.346, 19.627], [0.338, 9.27, 20.11], [7.489, 2.344, 23.764], [0.747, 0.504, 15.335], [5.738, 2.664, 21.948], [4.195, 6.267, 19.511], [7.489, 7.593, 23.764], [3.987, 7.59, 23.762], [7.486, 3.782, 22.238], [3.807, 1.026, 19.236], [7.239, 8.193, 17.141], [7.334, 1.603, 17.574], [9.105, 1.596, 18.642], [2.238, 2.662, 21.943], [3.986, 2.341, 23.762], [7.516, 8.087, 13.639], [7.483, -0.098, 23.712], [9.226, -0.058, 21.753], [6.561, 1.464, 19.439], [7.408, 9.204, 20.204], [0.49, 2.34, 23.761], [2.233, -0.062, 21.751], [5.835, 5.003, 19.485], [3.238, 9.971, 15.382], [1.047, 1.358, 19.261], [5.659, 10.26, 19.447], [8.61, 0.768, 16.077], [10.058, 4.896, 17.888], [2.174, 9.27, 17.933], [0.488, 9.028, 22.236], [9.236, 7.916, 21.948], [5.733, -0.059, 21.752], [0.484, -0.101, 23.705], [3.988, 3.779, 22.235], [2.234, 5.188, 21.751], [8.297, 4.757, 16.127], [5.288, 0.85, 17.16], [5.738, 6.442, 23.337], [5.732, 5.191, 21.75], [3.982, 2.588, 18.014], [5.338, 8.674, 18.005], [3.304, 7.269, 16.441], [3.988, -0.101, 23.708], [6.564, 6.218, 17.761], [5.739, 7.915, 21.949], [3.874, 9.096, 20.105], [9.225, 5.192, 21.751], [6.413, 4.694, 16.328], [9.053, 10.04, 19.427], [9.237, 2.666, 21.948], [2.238, 1.192, 23.335], [3.531, 7.816, 18.426], [3.987, 5.148, 23.706], [9.009, 8.212, 18.267], [6.019, 3.522, 17.975], [0.501, 4.179, 20.142], [1.246, 8.339, 15.846], [8.192, 7.646, 15.438], [4.978, 10.348, 15.729], [3.017, 5.621, 15.845], [4.924, 1.101, 14.437], [9.517, 6.232, 19.611], [7.417, 10.112, 17.951], [10.08, 5.203, 14.38], [2.481, 1.72, 13.495], [2.444, 1.062, 15.101], [6.187, 9.151, 15.427], [6.062, 2.41, 14.247], [2.988, 2.097, 16.335], [5.735, 4.182, 14.213], [4.211, 4.647, 16.685], [2.2, 3.606, 18.278], [3.504, 5.557, 14.17], [6.147, 9.494, 12.503], [9.143, 2.75, 14.152], [6.779, 2.648, 15.794], [10.102, 4.793, 16.106], [9.84, 1.653, 15.335], [1.284, 5.709, 16.132]]}, "notes_on_the_results": {"known_limit": "Where our DFT code holds a lanthanide's 4f shell in the core, it uses pslibrary's PAW files with an added f projector. That projector was set by agreement with VASP, so a repeat in VASP isn't wholly independent. "}, "run_times": ["melt and quench of 2 cells with the learned potential PET-MAD, 64 runs (167 atoms): 2,354 to 7,652 s each on 4 vCPUs (AMD EPYC, Intel Xeon).", "r²SCAN relaxation in our DFT code, 128 runs (167 atoms): 115 to 1,089 s each on 16 vCPUs (AMD EPYC, Intel Xeon).", "HSE06 single point in our DFT code, 4 runs (167 atoms): 449 to 905 s each on 16 vCPUs (AMD EPYC, Intel Xeon)."]}